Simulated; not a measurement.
{"formula": "KYbBr3", "space_group": "Cm", "property": "refractive index and optical absorption", "method": {"name": "r²SCAN with spin–orbit coupling, by independent particles, with the shift that would give HSE06's gap without the coupling, and without excitons, local fields or phonons", "program": "dft"}, "notes": ["Optical spectrum by independent particles, in the DFT code with r²SCAN and spin–orbit coupling, on the structure that r²SCAN+rVV10 relaxed, without excitons, local fields or phonons. Each transition is smeared by 0.1 eV, which limits how well an onset is placed.", "The remaining notes are on the crystal's structure and ground state.", "r²SCAN binds trivalent Yb too weakly, by about 0.6 eV for each Yb atom beyond its usual error, and divalent YbCl₂ by 0.4, in our tests against measurement.", "r²SCAN puts ytterbium's filled 4f states too high, so the real gap may be much wider than r²SCAN's.", "With spin–orbit coupling a gap in r²SCAN+rVV10 is usually too narrow, so it needn't be nearer the real one than the gap without."], "caution": "Some of these results are doubtful; see the notes after them.", "values": {"refractive_index_at_589_nm": null, "onset_of_direct_absorption_at_1_per_μm_eV": null}, "structure": {"cell": {"a": 7.966, "b": 7.965, "c": 5.662, "beta": 90.6}, "sites": [["K", "2a", 0, 0, 0], ["Yb", "2a", 0.484, 0, 0.6026], ["Br", "2a", 0.4743, 0, 0.1073], ["Br", "4b", 0.2357, 0.2522, 0.6282]], "relaxed_in": "r²SCAN+rVV10", "starting_structure": "a calculated one from the Alexandria database"}, "ground_state": {"method": "r²SCAN+rVV10", "program": "dft", "energy_above_hull_meV_per_atom": 83, "magnetic_order": "none"}, "notes_on_the_results": {"notes": ["Since the unshifted direct gap with the coupling is so narrow, none of the figures in these notes is given as a value.", "Every transition is moved up by 2.02 eV, which without the coupling would make the least direct gap 2.53 eV, as in HSE06. The coupling narrows r²SCAN's least direct gap by 0.47 eV, to 0.04 eV, which the shift makes 2.06 eV. The band gap is taken as 2.06 eV too, since the change in r²SCAN's would leave the one in HSE06 at 2.08 eV, above that direct gap.", "Averaged over polarisations, absorption reaches 1 per μm (10⁴ cm⁻¹) at 2.06 eV, which is at the band gap of 2.06 eV, and 10 per μm at 3.20 eV. At 589 nm (2.10 eV) it is 6.9 per μm. The value at 589 nm is rough: near that height above the edge, a sum on this k-mesh without the coupling is up to 20% off the converged absorption. The absorption that is given below without the coupling is the converged one.", "All polarisations reach 1 per μm together, at 2.06 eV.", "Up to 9 eV, the mean ε₂, smoothed by 0.1 eV, has peaks of 1.1 at 2.2 eV, 1.0 at 3.3 eV and 0.91 at 4.6 eV.", "With the ions held, the mean permittivity is 3.07 in the static limit, for a long-wave index of 1.75 and a birefringence of 0.010. At 589 nm the mean refractive index is 2.00 (1.98 at 33° from a, 2.00 along b and 2.03 at 32° from c), with a birefringence of 0.045. That photon's energy lies above the direct gap, so the index there is the real part of a complex one, and can change fast with the wavelength. The mean index doesn't rise from 656 nm to 486, where it is 1.92 and 1.72, so it has no Abbe number.", "Sunlight (AM1.5G) offers 13.2 mA/cm² above the band gap of 2.06 eV, of which a film 500 nm thick on a mirror, with no reflection at its front, absorbs 12.1. With only the radiative loss of a perfect absorber with that gap, the film's efficiency would be 19.7%.", "Without the coupling, by the same functional and shift, absorption would reach 1 per μm at 3.33 eV, which is 0.80 eV above its band gap of 2.53 eV; the spread between polarisations would be 0.13 eV; the index at 589 nm would be 1.75; the film's efficiency would be 6.2%.", "The shift exceeds the unshifted direct gap with the coupling, so the strength of the absorption near the edge is uncertain. With the coupling the unshifted direct gap is under 0.15 eV. In this sum one k-point at so narrow a gap stands for its whole cell of the mesh, or is missed, so the absorption near the edge and the permittivity can be out several times over. r²SCAN misplaces the f levels of Yb, so the transitions from or to them are unreliable.", "The remaining notes are on the crystal's structure and ground state.", "The crystal lies 83 meV per atom above another structure of this formula, one built by analogy with a form of KCaBr₃, in space group Cmcm.", "Spin–orbit coupling takes the ground state's density of states at the Fermi level from 0.00 to 1.35 per eV per atom."], "on_the_method": {"known_error": "Our tests don't cover a spectrum that fails its checks."}}, "run_times": {"this_property": ["r²SCAN single point, 2 runs (5 atoms): 9 s (48 k-points) and 22 s (200 k-points) on 4 vCPUs (Intel Xeon).", "r²SCAN single point with band energies, 2 runs (5 atoms, 128 k-points): 22 s (bands at 20 k-points) and 36 s (bands at 187 k-points) on 4 vCPUs (Intel Xeon).", "HSE06 single point with band energies (5 atoms, 108 k-points, bands at 4 k-points): 89 s on 16 vCPUs (Intel Xeon).", "r²SCAN+SOC single point with band energies (5 atoms, 96 k-points, with a search for the band edges over many further k-points): 13 s on 16 vCPUs (Intel Xeon).", "r²SCAN+SOC single point with independent-particle optics (5 atoms, 108 k-points, 2,916-point k-mesh for the optics, 74 empty bands): 43 min on 16 vCPUs (Intel Xeon).", "r²SCAN single point with independent-particle optics (5 atoms, 108 k-points, 2,916-point k-mesh for the optics, 64 bands): 85 s on 16 vCPUs (Intel Xeon).", "r²SCAN single point with independent-particle optics (5 atoms, 200 k-points, 100-point k-mesh for the optics, 64 bands, k·p interpolation between the k-points): 76 s on 4 vCPUs (Intel Xeon).", "Together these used 12 vCPU-hours."]}}